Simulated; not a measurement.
{"formula": "Ag3PbF7", "space_group": "Cm", "property": "effective masses", "method": {"name": "r²SCAN without spin–orbit coupling or phonons, as the bare bands' conductivity masses, averaged over each edge's carriers at 300 K", "program": "The DFT code and BoltzTraP2 26.3.1"}, "notes": ["A carrier's mass is the harmonic mean over directions.", "The distance to the next band is the least at one k-point, among the states within 0.1 eV of the edge.", "Spin–orbit coupling on its heavy atoms can change the masses markedly.", "Coordinates of k are in the reciprocal axes of the conventional cell.", "The remaining notes are on the crystal's structure and ground state.", "r²SCAN puts Cu's and Ag's filled d levels too high, so such a compound's gap is typically 1 to 2 eV too narrow, and can close."], "caution": "Some of these results are doubtful; see the notes after them.", "values": {"electron_mass_mₑ": 0.53, "electron_masses_by_direction_mₑ": {"at 10° from the normal to the bc plane": 0.46, "along b": 0.52, "at 10° from c": 0.61}, "electron_density_of_states_mass_mₑ": 0.52, "effective_density_of_conduction_states_at_300_K_per_cm3": 9.4e+18, "conduction_bottom_at": "Γ", "distance_to_the_next_conduction_band_eV": 3.18, "hole_mass_mₑ": 11, "hole_masses_by_direction_mₑ": {"along a": 4.6, "along b": 32, "normal to the ab plane": 34}, "hole_density_of_states_mass_mₑ": 14, "effective_density_of_valence_states_at_300_K_per_cm3": 1.3e+21, "valence_top_at": "zone-boundary point k = (1, 0, −0.5)", "distance_to_the_next_valence_band_eV": 0.0}, "structure": {"cell": {"a": 7.837, "b": 7.645, "c": 6.326, "beta": 120.55}, "sites": [["Ag", "2a", 0, 0, 0], ["Ag", "4b", -0.0023, 0.2258, 0.4131], ["Pb", "2a", 0.4483, 0, 0.9042], ["F", "2a", 0.1257, 0, 0.716], ["F", "2a", 0.3655, 0, 0.1829], ["F", "2a", 0.6603, 0, 0.7904], ["F", "4b", 0.1425, 0.3073, 0.1577], ["F", "4b", 0.3576, 0.2246, 0.6771]], "relaxed_in": "r²SCAN", "starting_structure": "a calculated one from the Alexandria database"}, "ground_state": {"method": "r²SCAN", "program": "dft", "energy_above_hull_meV_per_atom": 29, "magnetic_order": "none"}, "notes_on_the_results": {"notes": ["The gap of these bands, 0.38 eV, is well under HSE06's with spin–orbit coupling, 1.62, so their edges may be other states than the real ones, or have other shapes.", "The remaining notes are on the crystal's structure and ground state.", "The crystal's relaxation moved far from the starting structure."], "on_the_method": {"known_error": "We have no test on bands as narrow as its holes', whose masses depend strongly on the functional, and whose real carriers often hop as small polarons."}}, "run_times": {"this_property": ["r²SCAN single point with band energies, 5 runs (11 atoms, 147 k-points): from 18 s (bands at 292 k-points) to 39 s (bands at 320 k-points) on 16 vCPUs (Intel Xeon), summing to 2.0 min.", "BoltzTraP2, band interpolation and Boltzmann transport (11 atoms, 6 bands, 501 irreducible k-points): 8 s on 4 vCPUs (AMD EPYC).", "Together these used 33 vCPU-minutes."]}}